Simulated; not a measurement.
{"material": "Fm-3m Co(110) on Pnnm Ti₂Se(100)", "family": "joints between two conductors", "design": {"substrate": "Ti2Se", "film": "Co Fm-3m", "fit": 1}, "method": "One abrupt interface between two stoichiometric slabs in vacuum, at 0 K, with the film strained to the substrate. Indices are on the axes of each space group's standard setting. Each crystal was relaxed beforehand in r²SCAN+rVV10 in VASP. The learned potential PET-MAD ranked its faces and endings, and with D3 chose the arrangement, and but for magnetic metals and some other magnets set the film's thinning and inner displacements and each slab's far face, which DFT holds as they are. r²SCAN+rVV10 in our DFT code (PAW, 480 eV, dipole correction) relaxed up to 6 Å on each side of the interface, and the same atoms of each slab alone, for up to three pairs of endings. The values are those of the pair with the highest work of separation less the cost of its two cuts, which is the potential's less what the bare slabs gain in DFT.", "check_against_measurements": {"summary": "The works were compared with published values for 30 pairs. The 6 pairs of solid elements, whose values rest on estimated surface energies, were 0.27 J/m² off (root mean square), but the 24 of a metal on a carbide, nitride or boride, mostly measured as liquid drops and then raised by 28% (the median by which the solid metals' calculated surface energies exceed their liquids' measured surface tensions), were 1.3 J/m² too high on average, and their differences hardly beat predicting none (1.15 against 1.26 J/m²). The work functions of 41 faces, nearly all of elements, were 0.31 eV off, and 0.11 eV too low on average. Works between other compounds, and the distance, are unchecked. About a fifth of the library was added after this comparison: most of its magnets, ordered alloys and semimetals, every crystal of over 24 atoms, and those with Pr, Nd or a noble gas.", "properties": {"work of separation": {"bar": "missed, with an error in a change of 1.18 J/m², against a bar of 0.45 and 1.44 for predicting no change", "least_change_taken_as_resolved": "1.45 J/m²"}, "contact potential": {"bar": "missed, with an error in a change of 0.41 eV, against a bar of 0.30 and 0.82 for predicting no change", "least_change_taken_as_resolved": "0.45 eV"}}}, "warnings": ["Only those faces of Ti₂Se that have small cells were tried, so it may have one of lower energy.", "Nothing tests how far the two crystals would react in time, or whether this interface could be grown. Other faces, endings or oxygen contents can give very different values."], "caution": "Some of these results are doubtful; see the notes after them.", "substrate": {"formula": "Ti2Se", "space_group": "Pnnm", "lattice_lengths_A": [11.706, 14.487, 3.431], "face": "(100)", "cells_in_the_ending": 1, "outer_planes_before_relaxing": "TiSe, Ti at 0.5 Å, Ti₂ at 1.0 Å, TiSe at 1.3 Å", "on_the_relaxed_bare_face": "each element's outermost atom lies at a depth of 0.0 Å for Se and 0.3 Å for Ti", "bare_work_function_eV": 3.84}, "film": {"formula": "Co", "space_group": "Fm-3m", "lattice_lengths_A": [3.502, 3.502, 3.502], "face": "(110)", "cells_in_the_ending": 1, "outer_planes_before_relaxing": "Co, Co at 1.2 Å, Co at 2.5 Å", "note": "The lattice lengths are the unstrained crystal's, and the bare levels the strained film's.", "bare_work_function_eV": 4.69}, "fit": "6 cells of Co(110) on 1 of Ti₂Se(100), with [001] along [001], in 49.7 Å² and 96 atoms; the film is strained by −2.0% and −2.5% in the plane and +2.5% along its normal", "values": {"work_of_separation_J_per_m2": 3.82, "shortest_distance_across_A": 2.43, "contact_potential_eV": 0.85}, "standard_errors": {}, "definitions": {"work_of_separation_J_per_m2": "The energy to part the interface into two relaxed slabs, with the film still strained.", "shortest_distance_across_A": "The shortest distance between an atom of the substrate and one of the film.", "contact_potential_eV": "The film's work function less the substrate's, on the bare faces that join."}, "search": ["the learned potential PET-MAD, with D3's dispersion, relaxed 30 placings of 3 pairs of endings, and has a work of separation of 5.04 J/m² for this one", "Ti₂Se ends, before relaxing and in one cell of its face, in TiSe, Ti at 0.5 Å, Ti₂ at 1.0 Å, TiSe at 1.3 Å", "the potential has no spin, and was given Ni in place of Co", "in the search, ferromagnetic Co kept its bulk's structure throughout"], "other_endings": [], "bonding": "shortest distance across 2.43 Å (Co–Ti, the film's atom first); contacts within 1.17 times their covalent radii and 0.7 Å of both atoms' shortest: Co–Ti 46.3 per nm² at 2.43–3.00 Å, Co–Se 12.1 per nm² at 2.50–2.78 Å", "structure": {"cell_A": [[3.431, 0.0, 0.0], [0.0, 14.487, 0.0], [0.0, 0.0, 38.4]], "symbols": "Se Se Ti Se Ti Ti Ti Ti Se Ti Ti Se Ti Ti Ti Ti Se Ti Se Se Ti Se Ti Ti Ti Ti Se Ti Ti Se Ti Ti Ti Ti Se Ti Co Co Co Co Co Co Co Co Co Co Co Co Co Co Co Co Co Co Co Co Co Co Co Co Co Co Co Co Co Co Co Co Co Co Co Co Co Co Co Co Co Co Co Co Co Co Co Co Co Co Co Co Co Co Co Co Co Co Co Co", "substrate_atoms": 36, "positions_from_the_learned_potential_A": [[1.72, 8.29, 7.55], [3.43, 1.25, 7.88], [3.43, 9.91, 8.5], [1.71, 4.91, 8.21], [3.43, 6.78, 8.89], [0.0, 13.41, 9.25], [3.43, 3.46, 9.49], [1.72, 1.07, 9.64], [1.72, 11.49, 9.52], [1.72, 8.74, 10.19], [1.71, 5.6, 10.82], [1.71, 2.98, 11.32], [1.71, 13.32, 11.46], [3.43, 10.99, 11.5], [3.43, 1.05, 11.88], [3.43, 7.52, 12.17], [1.71, 9.43, 12.66], [3.43, 4.27, 12.71], [0.0, 13.18, 13.38], [1.71, 6.03, 13.44], [1.72, 11.46, 14.16], [3.43, 2.15, 14.08], [1.71, 0.25, 14.6], [1.72, 8.35, 15.02], [1.71, 3.8, 15.08], [3.43, 6.12, 15.29], [3.43, 10.23, 15.78], [3.43, 13.04, 16.18], [3.43, 1.58, 16.5], [3.43, 4.18, 16.87], [3.43, 7.95, 17.26], [1.71, 9.99, 18.04], [1.71, 5.86, 17.92], [1.71, 0.34, 18.07], [1.71, 12.41, 18.08], [1.71, 2.99, 18.26], [1.71, 12.65, 30.85], [3.43, 11.44, 29.58], [1.71, 12.65, 28.31], [3.43, 11.44, 27.04], [1.71, 12.65, 25.77], [3.43, 11.44, 24.51], [1.71, 12.65, 23.24], [3.43, 11.44, 21.97], [1.71, 12.65, 20.7], [3.43, 11.44, 19.43], [1.71, 0.58, 30.85], [3.43, 13.86, 29.58], [1.71, 0.58, 28.31], [3.43, 13.86, 27.04], [1.71, 0.58, 25.77], [3.43, 13.86, 24.51], [1.71, 0.58, 23.24], [3.43, 13.86, 21.97], [1.71, 0.58, 20.7], [3.43, 13.86, 19.43], [1.71, 2.99, 30.85], [3.43, 1.78, 29.58], [1.71, 2.99, 28.31], [3.43, 1.78, 27.04], [1.71, 2.99, 25.77], [3.43, 1.78, 24.51], [1.71, 2.99, 23.24], [3.43, 1.78, 21.97], [1.71, 2.99, 20.7], [3.43, 1.78, 19.43], [1.71, 5.4, 30.85], [3.43, 4.2, 29.58], [1.71, 5.4, 28.31], [3.43, 4.2, 27.04], [1.71, 5.4, 25.77], [3.43, 4.2, 24.51], [1.71, 5.4, 23.24], [3.43, 4.2, 21.97], [1.71, 5.4, 20.7], [3.43, 4.2, 19.43], [1.71, 7.82, 30.85], [3.43, 6.61, 29.58], [1.71, 7.82, 28.31], [3.43, 6.61, 27.04], [1.71, 7.82, 25.77], [3.43, 6.61, 24.51], [1.71, 7.82, 23.24], [3.43, 6.61, 21.97], [1.71, 7.82, 20.7], [3.43, 6.61, 19.43], [1.71, 10.23, 30.85], [3.43, 9.03, 29.58], [1.71, 10.23, 28.31], [3.43, 9.03, 27.04], [1.71, 10.23, 25.77], [3.43, 9.03, 24.51], [1.71, 10.23, 23.24], [3.43, 9.03, 21.97], [1.71, 10.23, 20.7], [3.43, 9.03, 19.43]], "relaxed_positions_A": [[1.72, 8.29, 7.55], [3.43, 1.25, 7.88], [3.43, 9.91, 8.5], [1.71, 4.91, 8.21], [3.43, 6.78, 8.89], [0.0, 13.41, 9.25], [3.43, 3.46, 9.49], [1.72, 1.07, 9.64], [1.72, 11.49, 9.52], [1.72, 8.74, 10.19], [1.71, 5.6, 10.82], [1.71, 2.98, 11.32], [1.71, 13.32, 11.46], [3.43, 10.99, 11.5], [3.43, 1.05, 11.88], [3.43, 7.52, 12.17], [1.71, 9.43, 12.66], [3.43, 4.27, 12.71], [-0.0, 13.18, 13.38], [1.71, 6.02, 13.43], [1.71, 11.46, 14.16], [3.43, 2.16, 14.08], [1.71, 0.28, 14.59], [1.71, 8.31, 15.0], [1.71, 3.81, 15.11], [3.43, 6.12, 15.27], [3.43, 10.2, 15.75], [3.43, 12.98, 16.11], [3.43, 1.62, 16.52], [3.43, 4.22, 16.91], [3.43, 7.97, 17.33], [1.71, 10.03, 17.93], [1.71, 5.89, 17.85], [1.71, 0.33, 18.06], [1.71, 12.43, 18.08], [1.71, 3.01, 18.27], [1.71, 12.65, 30.85], [3.43, 11.44, 29.58], [1.71, 12.65, 28.31], [3.43, 11.44, 27.04], [1.71, 12.65, 25.77], [3.43, 11.44, 24.53], [1.71, 12.65, 23.27], [3.43, 11.42, 22.02], [1.71, 12.63, 20.85], [3.43, 11.4, 19.57], [1.71, 0.58, 30.85], [3.43, 13.86, 29.58], [1.71, 0.58, 28.31], [3.43, 13.86, 27.04], [1.71, 0.58, 25.77], [3.43, 13.86, 24.53], [1.71, 0.58, 23.27], [3.43, 13.87, 22.04], [1.71, 0.58, 20.77], [3.43, 13.8, 19.6], [1.71, 2.99, 30.85], [3.43, 1.78, 29.58], [1.71, 2.99, 28.31], [3.43, 1.78, 27.04], [1.71, 2.99, 25.77], [3.43, 1.79, 24.52], [1.71, 3.0, 23.26], [3.43, 1.79, 22.02], [1.71, 3.0, 20.8], [3.43, 1.73, 19.51], [1.71, 5.41, 30.85], [3.43, 4.2, 29.58], [1.71, 5.41, 28.31], [3.43, 4.2, 27.04], [1.71, 5.41, 25.77], [3.43, 4.2, 24.52], [1.71, 5.41, 23.25], [3.43, 4.21, 22.02], [1.71, 5.44, 20.74], [3.43, 4.32, 19.58], [1.71, 7.82, 30.85], [3.43, 6.61, 29.58], [1.71, 7.82, 28.31], [3.43, 6.61, 27.04], [1.71, 7.82, 25.77], [3.43, 6.62, 24.51], [1.71, 7.82, 23.24], [3.43, 6.62, 22.03], [1.71, 7.84, 20.73], [3.43, 6.73, 19.51], [1.71, 10.23, 30.85], [3.43, 9.03, 29.58], [1.71, 10.23, 28.31], [3.43, 9.03, 27.04], [1.71, 10.23, 25.77], [3.43, 9.03, 24.52], [1.71, 10.23, 23.26], [3.43, 9.03, 22.03], [1.71, 10.22, 20.76], [3.43, 9.05, 19.5]], "largest_force_eV_per_A": 0.041}, "notes_on_the_results": {"warnings": ["The joined cell has rearranged, moving an atom of Se in Ti₂Se by 1.8 Å, and another search could end elsewhere."]}, "run_times": ["structure search with the learned potential PET-MAD and D3 (96 atoms): 192 s on 16 vCPUs (AMD EPYC).", "r²SCAN+rVV10 relaxation of a slab in our DFT code, 3 runs (36 to 96 atoms): 74 to 1,829 s each on 16 vCPUs (AMD EPYC, Intel Xeon).", "r²SCAN+rVV10 single point of a slab in our DFT code (96 atoms): 15,174 s on 16 vCPUs (Intel Xeon).", "r²SCAN+rVV10 single point of a slab in our DFT code, 2 runs (36 to 60 atoms): 77 to 167 s each on 16 vCPUs (Intel Xeon)."]}